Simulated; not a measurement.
{"material": "amorphous SiO₂/largely crystalline HfO₂ with an oxide layer of 75% La and 25% Li", "family": "dipole layers between amorphous silica and largely crystalline hafnia", "design": {"dopant": "La", "codopant": "Li", "share": 25}, "added_cations_1e14_per_cm2": {"La": 5.44, "Li": 1.81}, "method": "Learned potentials made this structure. NEP89 quenched the two films, and PET-MAD relaxed them, and then, with every mass set to 25 u, melted the middle of the stack at 5000 K, held it at 3200 K for 4.5 ps, cooled it to 1400 K in 9 ps and then to 100 K, and relaxed it. r²SCAN at 500 eV (PAW, Γ point, dipole correction) then relaxed it for up to 12 steps, towards 0.12 eV/Å. Atoms tagged 0 stayed where the potentials put them, and those tagged 2 moved as one body. The undoped stacks' and crystalline oxides' values were calculated beforehand in the DFT code, with the same PAW files. A threshold shift is the vacuum step of a blank, which is the same stack with a layer of HfO₂, less this stack's.", "check_against_measurements": "This method missed its check: for six elements, differences between mean shifts were 0.32 V off, where 0.25 was allowed and predicting no change gives 0.44. That supports a large change's direction, and not its size. The other quantities are unchecked. No measured shift was compared for Li.", "limits": "There is no silicon channel, gate metal or fixed charge, and the layer was put at the interface by hand. The potentials have no explicit long-range electrostatics. PET-MAD's energies favour large dipoles more than r²SCAN's do, so it probably exaggerates differences between layers. The slab's free faces can set its gap. The melt's height is fixed by an assumed volume for each oxide, which the added thickness mostly repeats.", "note": "This is one small glass. Its step scatters from glass to glass by 0.6 to 1.2 V, depending on the layer, so only the mean of many is a prediction. A state's shares are as the DFT code divides it among the atoms, and another division would give other shares.", "zero_of_the_shifts": "The blank only adds HfO₂ to HfO₂, which should shift nothing, yet its vacuum step lies 0.26 ± 0.05 V from that of the stack with no layer, for an unknown cause. So the zero of these shifts is unsure by about that much, and those from the blank were mostly more negative than the measured ones.", "threshold_shift_of_all_cells_V": {"mean": -0.738, "standard_error": 0.068, "cells": 127, "mean_from_the_stack_with_no_layer": -0.471}, "r2SCAN": {"vacuum_step_hafnia_less_silica_eV": -1.04, "slab_gap_eV": 3.975, "highest_filled_state_shares": {"Si": 0.01, "O": 0.95, "Hf": 0.0, "La": 0.04, "Li": 0.0}, "lowest_empty_state_shares": {"Si": 0.0, "O": 0.41, "Hf": 0.58, "La": 0.01, "Li": 0.0}, "threshold_shift_V": -0.201, "largest_force_left_eV_per_angstrom": 0.284, "dopants": {"La": {"effective_coordination_number": 5.23, "oxygen_bond_angstrom": 2.424, "share_of_its_oxygens_on_Si": 0.42, "share_of_its_oxygens_on_Hf": 0.65}, "Li": {"effective_coordination_number": 3.27, "oxygen_bond_angstrom": 1.969, "share_of_its_oxygens_on_Si": 0.83, "share_of_its_oxygens_on_Hf": 0.5}}, "Si_O_Si_bridges": 42, "oxygens_on_one_Si": 12, "O_O_bonds": 0}, "structure_from_the_learned_potentials": {"cell_angstrom": [10.5, 10.5, 29.0], "elements": "Si Si O O O O Si Si O Si Si Si O O Si O O O O O Si Si Si O Si Si O O Si Si O Si O O O O O Si Si O O O O O O O O O O O Si O Si O O O Si O O O Si O O O O O O O O Si Si O O O O O Hf Hf Hf O O O Hf O O O O O Hf O Hf O Hf O O O O Hf O O Hf O Hf Hf Hf O O Hf Hf O Hf O O O O O Hf O O O O O Hf Hf Hf O Hf O Hf O O O O O O Hf O O O O O Hf O Hf O La O Li O O O La O La La O O La O Li O La", "tags": "111011101000100000101010100111110001000011100110010010100101111001100101112111111212122221212121122212221112112222121112212121122211112222221121111111111111111111", "positions_angstrom": [[2.155, 6.139, 13.782], [8.264, 0.952, 9.249], [1.785, 5.728, 9.637], [2.651, 1.291, 7.249], [3.505, 9.33, 13.621], [7.91, 7.584, 12.742], [3.9, 8.292, 12.484], [8.625, 1.405, 6.139], [5.888, 6.136, 11.775], [2.862, 2.906, 7.179], [1.826, 6.92, 8.532], [10.411, 3.842, 6.09], [3.552, 6.796, 13.075], [6.499, 3.457, 7.413], [7.624, 4.631, 7.457], [4.256, 3.054, 6.258], [7.015, 5.874, 6.633], [8.949, 10.359, 5.717], [5.516, 8.579, 12.254], [7.37, 8.236, 5.591], [9.912, 0.035, 11.663], [3.783, 0.12, 7.286], [2.576, 4.327, 9.941], [3.461, 9.398, 6.255], [6.684, 7.553, 11.719], [7.291, 8.768, 8.797], [8.755, 1.414, 7.783], [8.64, 0.2, 12.663], [8.502, 0.341, 14.286], [7.852, 3.938, 10.366], [0.188, 9.188, 11.981], [3.687, 2.575, 13.368], [2.096, 7.242, 5.386], [6.136, 8.044, 7.907], [7.091, 1.838, 5.653], [6.945, 2.824, 15.963], [9.135, 4.276, 7.002], [0.604, 6.722, 5.873], [6.324, 7.329, 6.444], [3.176, 3.6, 8.638], [1.56, 3.189, 10.543], [1.394, 5.144, 12.756], [8.023, 2.347, 9.998], [7.843, 4.937, 9.021], [9.776, 2.42, 5.508], [7.296, 7.984, 10.242], [1.56, 8.394, 9.191], [1.421, 3.504, 6.673], [3.222, 7.095, 7.709], [8.974, 4.454, 11.402], [3.409, 7.758, 6.231], [8.639, 8.682, 7.838], [5.185, 4.672, 11.685], [4.869, 7.239, 5.722], [3.241, 8.659, 11.049], [10.0, 7.893, 5.608], [8.78, 8.806, 6.19], [1.913, 0.396, 10.196], [7.026, 10.352, 9.045], [6.341, 3.812, 10.985], [1.789, 1.69, 11.157], [4.585, 1.477, 14.117], [0.407, 1.374, 11.992], [5.224, 0.85, 7.062], [3.758, 9.966, 8.747], [3.148, 1.821, 12.011], [3.849, 4.774, 10.787], [0.204, 5.249, 5.253], [0.657, 6.54, 7.491], [2.62, 9.486, 9.811], [5.748, 2.313, 6.541], [9.386, 0.162, 10.127], [1.053, 2.25, 20.03], [7.804, 4.516, 17.762], [7.941, 2.693, 23.742], [1.185, 7.436, 13.854], [3.576, 4.573, 19.633], [8.055, 4.426, 19.703], [2.716, 8.278, 19.447], [9.325, 5.582, 14.073], [7.304, 8.085, 18.0], [2.691, 6.198, 23.735], [8.262, 7.708, 19.691], [10.382, 2.696, 23.685], [1.558, 8.168, 17.856], [7.943, 6.192, 23.737], [2.684, 9.697, 23.739], [10.336, 7.948, 21.728], [9.087, 7.945, 23.314], [2.233, 1.651, 17.172], [6.5, 9.693, 22.214], [3.896, 10.249, 19.158], [9.088, 0.942, 23.317], [2.34, 6.308, 19.954], [7.613, 4.44, 21.925], [9.796, 7.439, 16.694], [6.962, 6.16, 20.186], [3.834, 0.944, 23.315], [5.086, 0.943, 21.73], [7.616, 0.94, 21.928], [2.392, 3.39, 16.232], [5.087, 7.942, 21.728], [3.834, 7.946, 23.312], [3.837, 4.445, 23.316], [9.859, 0.812, 19.745], [9.026, 9.535, 19.854], [2.361, 2.938, 14.232], [1.251, 6.198, 22.208], [5.955, 4.464, 16.801], [1.534, 9.611, 15.537], [6.501, 6.192, 22.213], [7.614, 7.944, 21.926], [5.086, 4.443, 21.732], [10.338, 0.944, 21.729], [1.41, 9.918, 20.003], [10.383, 6.197, 23.682], [5.599, 1.326, 15.858], [4.451, 3.109, 16.343], [10.24, 0.486, 17.79], [2.364, 7.948, 21.92], [2.366, 0.947, 21.923], [5.01, 9.749, 16.267], [6.5, 2.69, 22.215], [5.677, 9.208, 18.111], [1.248, 9.697, 22.209], [4.217, 7.844, 18.2], [2.366, 1.159, 19.042], [10.378, 9.697, 23.684], [1.251, 2.696, 22.211], [2.689, 2.697, 23.74], [3.81, 2.463, 19.648], [6.076, 6.035, 15.721], [8.982, 2.577, 19.332], [6.319, 9.815, 20.055], [5.125, 9.693, 23.682], [9.088, 4.441, 23.312], [5.131, 2.693, 23.688], [5.133, 6.197, 23.688], [7.936, 9.693, 23.747], [2.365, 4.446, 21.925], [5.092, 4.914, 18.564], [5.486, 1.217, 19.686], [10.337, 4.442, 21.726], [0.034, 9.31, 16.644], [2.416, 4.383, 18.059], [0.574, 5.868, 17.722], [9.419, 6.047, 19.423], [1.41, 9.307, 13.609], [6.557, 2.84, 20.145], [0.364, 3.87, 16.238], [9.305, 1.695, 14.685], [8.02, 7.112, 15.169], [2.517, 5.643, 15.307], [9.072, 2.54, 16.878], [10.224, 3.617, 13.443], [6.924, 0.36, 14.631], [4.634, 3.881, 13.012], [10.107, 6.836, 12.14], [6.177, 0.859, 17.852], [5.296, 10.319, 13.449], [9.126, 9.581, 15.144], [3.294, 8.224, 15.778]]}, "structure_after_r2SCAN": {"cell_angstrom": [10.5, 10.5, 29.0], "elements": "Si Si O O O O Si Si O Si Si Si O O Si O O O O O Si Si Si O Si Si O O Si Si O Si O O O O O Si Si O O O O O O O O O O O Si O Si O O O Si O O O Si O O O O O O O O Si Si O O O O O Hf Hf Hf O O O Hf O O O O O Hf O Hf O Hf O O O O Hf O O Hf O Hf Hf Hf O O Hf Hf O Hf O O O O O Hf O O O O O Hf Hf Hf O Hf O Hf O O O O O O Hf O O O O O Hf O Hf O La O Li O O O La O La La O O La O Li O La", "tags": "111011101000100000101010100111110001000011100110010010100101111001100101112111111212122221212121122212221112112222121112212121122211112222221121111111111111111111", "positions_angstrom": [[2.291, 6.401, 13.661], [8.244, 0.966, 9.248], [1.791, 5.756, 9.632], [2.651, 1.291, 7.249], [3.685, 9.478, 13.642], [7.926, 7.792, 12.776], [3.985, 8.486, 12.432], [8.625, 1.405, 6.139], [6.005, 6.21, 11.776], [2.862, 2.906, 7.179], [1.826, 6.92, 8.532], [10.411, 3.842, 6.09], [3.654, 6.958, 12.883], [6.499, 3.457, 7.413], [7.624, 4.631, 7.457], [4.256, 3.054, 6.258], [7.015, 5.874, 6.633], [8.949, 10.359, 5.717], [5.563, 8.72, 12.058], [7.37, 8.236, 5.591], [9.889, 0.203, 11.689], [3.783, 0.12, 7.286], [2.63, 4.396, 9.927], [3.461, 9.398, 6.255], [6.742, 7.656, 11.709], [7.291, 8.768, 8.797], [8.755, 1.414, 7.783], [8.65, 0.449, 12.698], [8.553, 0.695, 14.314], [7.833, 3.948, 10.357], [0.199, 9.39, 12.05], [3.614, 2.765, 13.357], [2.096, 7.242, 5.386], [6.136, 8.044, 7.907], [7.091, 1.838, 5.653], [6.984, 3.344, 15.792], [9.135, 4.276, 7.002], [0.604, 6.722, 5.873], [6.324, 7.329, 6.444], [3.176, 3.6, 8.638], [1.599, 3.308, 10.577], [1.453, 5.431, 12.668], [7.962, 2.362, 9.972], [7.843, 4.937, 9.021], [9.776, 2.42, 5.508], [7.398, 7.982, 10.223], [1.566, 8.416, 9.187], [1.421, 3.504, 6.673], [3.222, 7.095, 7.709], [8.976, 4.456, 11.365], [3.409, 7.758, 6.231], [8.639, 8.682, 7.838], [5.217, 4.795, 11.658], [4.869, 7.239, 5.722], [3.163, 8.89, 11.105], [10.0, 7.893, 5.608], [8.78, 8.806, 6.19], [1.893, 0.525, 10.116], [7.026, 10.352, 9.045], [6.338, 3.857, 11.0], [1.793, 1.783, 11.128], [4.507, 1.707, 14.155], [0.394, 1.529, 11.939], [5.224, 0.85, 7.062], [3.758, 9.966, 8.747], [3.106, 1.899, 12.049], [3.932, 4.904, 10.686], [0.204, 5.249, 5.253], [0.657, 6.54, 7.491], [2.575, 9.574, 9.792], [5.748, 2.313, 6.541], [9.369, 0.212, 10.149], [0.971, 2.88, 19.912], [7.87, 5.228, 17.404], [7.942, 3.333, 23.65], [1.348, 7.704, 13.842], [3.791, 5.166, 19.539], [7.591, 5.121, 19.374], [2.773, 8.867, 19.461], [9.417, 5.834, 14.031], [7.337, 8.682, 17.897], [2.693, 6.838, 23.643], [8.218, 8.376, 19.647], [10.384, 3.336, 23.593], [1.609, 8.695, 17.892], [7.944, 6.832, 23.645], [2.686, 10.337, 23.647], [10.338, 8.589, 21.636], [9.089, 8.585, 23.222], [2.313, 2.239, 17.155], [6.502, 10.333, 22.122], [3.896, 10.859, 19.064], [9.09, 1.582, 23.225], [2.408, 6.858, 19.923], [7.615, 5.08, 21.833], [9.917, 7.894, 16.767], [6.777, 6.891, 20.086], [3.836, 1.584, 23.223], [5.088, 1.583, 21.638], [7.617, 1.581, 21.836], [2.449, 3.967, 16.153], [5.089, 8.582, 21.636], [3.836, 8.586, 23.22], [3.839, 5.085, 23.224], [9.728, 1.556, 19.656], [9.034, 10.189, 19.753], [2.312, 3.234, 14.209], [1.253, 6.838, 22.116], [5.982, 4.965, 16.536], [1.544, 9.976, 15.507], [6.502, 6.832, 22.121], [7.616, 8.584, 21.834], [5.088, 5.083, 21.64], [10.34, 1.584, 21.637], [1.484, 10.475, 19.978], [10.385, 6.837, 23.59], [5.636, 1.81, 15.802], [4.508, 3.593, 16.213], [10.325, 1.091, 17.778], [2.366, 8.588, 21.828], [2.368, 1.587, 21.831], [5.034, 10.2, 16.196], [6.502, 3.33, 22.123], [5.695, 9.766, 18.03], [1.25, 10.338, 22.117], [4.28, 8.37, 18.234], [2.306, 1.735, 19.002], [10.38, 10.338, 23.592], [1.253, 3.336, 22.119], [2.691, 3.337, 23.648], [3.758, 3.096, 19.605], [6.017, 6.563, 15.489], [8.811, 3.248, 19.128], [6.33, 10.413, 19.979], [5.127, 10.333, 23.59], [9.09, 5.081, 23.22], [5.133, 3.333, 23.596], [5.135, 6.837, 23.596], [7.938, 10.333, 23.655], [2.367, 5.086, 21.833], [5.496, 5.264, 18.528], [5.424, 1.784, 19.596], [10.339, 5.082, 21.634], [0.095, 9.79, 16.699], [2.754, 5.115, 17.909], [0.578, 6.35, 17.99], [9.205, 6.624, 19.403], [1.458, 9.559, 13.612], [6.488, 3.402, 20.078], [0.486, 4.484, 16.429], [9.402, 2.042, 14.651], [8.179, 7.409, 15.252], [2.746, 5.916, 15.152], [9.144, 3.158, 16.741], [10.3, 3.838, 13.25], [6.979, 0.825, 14.642], [4.584, 4.043, 12.963], [10.152, 7.099, 12.183], [6.166, 1.42, 17.781], [5.304, 10.56, 13.635], [9.137, 9.952, 15.211], [3.318, 8.562, 15.804]]}, "run_times": ["melt and quench of 2 cells with the learned potential PET-MAD, 64 runs (162 atoms): 2,010 to 5,324 s each on 4 vCPUs (AMD EPYC, Intel Xeon).", "r²SCAN relaxation, 127 runs (162 atoms): 122 to 1,111 s each on 16 vCPUs (AMD EPYC, Intel Xeon).", "HSE06 single point, 4 runs (162 atoms): 418 to 564 s each on 16 vCPUs (AMD EPYC)."]}